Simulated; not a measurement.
{"formula": "NbSe2", "space_group": "P-6m2", "property": "a calculation that gave no result", "of": {"calculation": "magnetocrystalline anisotropy", "settings": {"functional": "r2SCAN", "self-consistent": false}}, "method": {"name": "magnetocrystalline anisotropy, for the crystal as relaxed in r²SCAN+rVV10", "program": "dft"}, "notes": ["The remaining notes are on the crystal's structure and ground state.", "r²SCAN+rVV10 can give a metal moments that are too large, or that the real one lacks, and can choose the wrong order."], "caution": "The crystal's structure or ground state is in some doubt; see the notes after the results.", "structure": {"cell": {"a": 3.479, "c": 25.652}, "sites": [["Nb", "1a", 0, 0, 0], ["Nb", "1d", "1/3", "2/3", 0.5], ["Nb", "2i", "2/3", "1/3", 0.2521], ["Se", "2g", 0, 0, 0.1877], ["Se", "2g", 0, 0, 0.4351], ["Se", "2h", "1/3", "2/3", 0.3164], ["Se", "2i", "2/3", "1/3", 0.065]], "relaxed_in": "r²SCAN+rVV10", "starting_structure": "a calculated one from the Open Quantum Materials Database"}, "ground_state": {"method": "r²SCAN+rVV10", "program": "dft", "energy_above_hull_meV_per_atom": 25, "magnetic_order": "ferromagnetic", "kind_of_order_is_decided_in_this_method": false}, "notes_on_the_results": {"notes": ["The anisotropy is not settled, since the spins' response to spin–orbit coupling could not be solved.", "The remaining notes are on the crystal's structure and ground state.", "The crystal's relaxation began in space group Amm2 with 12 atoms in the primitive cell, and ended within 0.03 Å of the higher symmetry of space group P-6m2.", "The crystal lies 25 meV per atom above another structure of this formula, a measured one (COD 1539310) in space group P6_3/mmc.", "The magnetic order is undecided, since the lowest states are too close to rank with confidence."]}, "run_times": {"this_calculation": ["r²SCAN single point with force-theorem magnetic anisotropy, stopped by an error (12 atoms, 216 k-points, spin-polarised): 2.6 min on 16 vCPUs (AMD EPYC)."]}}